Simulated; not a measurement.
{"fragment": "ZnCl2", "formula": "ZnCl2", "covered_by": "Zn*, 12 in the cell, or 11.9 a nm²", "face": "Rh(111)", "about": "Part of a network of reactions for the thermal atomic layer deposition of Rh on itself. The slab was cut from the crystal at rev-vdW-DF2's lattice (a = 3.811 Å), and is 6.6 Å thick, with its lowest 50% of atoms held. In rev-vdW-DF2's tests of this slab with Cl, CO and an adatom, a finer k-mesh than the energies' moved an energy of adsorption by up to 0.01 eV (0.6%), a wider cell (where the site was the same) by 0.04 eV (2.1%), and more held layers by 0.06 eV (3.0%), where the percentages are of those energies' mean size. The clean slab has no moment in rev-vdW-DF2, but r²SCAN+rVV10 has a magnetic state that is 3 meV an atom lower, which isn't used.", "method": "Plane-wave PAW DFT in our DFT code. rev-vdW-DF2 made the structures and vibrations, from starts that learned potentials proposed, and r²SCAN+rVV10, optB88-vdW and RPBE are single points on those structures. optB88-vdW is close kin to rev-vdW-DF2, so their agreement shows little. RPBE has no dispersion, so it binds large fragments too weakly, to the slab and to each other. A star marks what is adsorbed. Energies are electronic, with no zero-point energy unless they say so. PET-MAD ran with D3 dispersion. The slab is Rh64, with its lowest 32 atoms held, in a cell of 1.01 nm² by 22.5 Å, with a dipole correction. Its k-mesh is 2×2 shifted for structures and 3×3 shifted for energies, which are extrapolated from a Gaussian smearing of 0.2 eV. Each energy had a search for lower electronic states. rev-vdW-DF2's also tested for a magnet, and the other methods have spin only where it found one. In a bond or a structure the slab's atoms are marked (s) and the layer's (l), and z is from the slab's highest atom under the layer alone. Atoms count as bonded within 1.22 times the sum of their covalent radii plus 0.1 Å, and hollows of different stacking aren't told apart. Wavenumbers are with the slab held still, so by the reduced mass the stretch of a bond to one of its atoms is too low, by up to about half where that atom is much the lighter. The layer is held still too, so the stretch of a heavy atom's bond to one of its light atoms can be several times too low. The layer serves as the surface. Its atoms stay near their places in the lowest arrangement found in which all touch the slab, and none of the slab's moves by over about 1.8 Å. Each energy is taken against that layer alone. Whatever the equation names is added to the whole layer. Whether such a layer would form, or last at a process's temperature, isn't tested here.", "the_layer_alone_in_rev-vdW-DF2": {"copies_by_their_bonds": {"Zn to 3 Rh": 12}, "contacts_of_bonding_length_between_copies": {"Zn–Zn": 29}}, "known_errors": ["Against 9 binding energies of H, O and small molecules on Ru, Rh and Ir, derived from measurements, the mean absolute error was 0.33 eV (29% of the mean size) in rev-vdW-DF2, 0.49 (43%) in r²SCAN+rVV10, 0.33 (29%) in optB88-vdW and 0.29 (25%) in RPBE. In rev-vdW-DF2, all of them were too strong. RPBE's error is mostly that of NH₃ and two alkanes, which it binds too weakly or not at all. In rev-vdW-DF2, 7 differences between them of over 0.2 eV (0.61 on average) were 25% off, and 100% had the right sign. So rev-vdW-DF2 missed our pass mark (0.2 eV and 25%, with differences under 50% off and 85% right in sign). Trends between faces are barely tested. No measured case had a halogen, a precursor or a large ligand, or was on Mo or a compound.", "In all 26 whole reactions that were checked against tabulated enthalpies (of metal halides, carbonyls and RuO₄), all four methods put the way from the gaseous precursor to the film too far uphill, by a mean 1.6 to 1.9 eV a molecule (47% to 57% of the mean size). Their spread doesn't show this error, and how it's shared among the steps is unknown.", "That check is of clean faces. Among spectators only two values were checked, water's binding among O on Ru and CO's barrier to burning among O on Rh (with 0.44 of a layer, against the measured 0.5), and the mean absolute error was 0.18 eV (20% of the mean size) in rev-vdW-DF2, 0.33 (37%) in r²SCAN+rVV10, 0.18 (21%) in optB88-vdW and 0.27 (30%) in RPBE. These are too few for a pass.", "A lower arrangement may exist. A fragment that is no step's reactant has seldom had such a start.", "Of 161 random states and tops on covered faces, a search twice as long from another seed found one lower by over 0.1 eV for 29 (18%), by 1.12 eV at most, and only a higher one for 25. It found one for 1 of the 2 that had none.", "In 14 random cases with no spin in the narrower cells, VASP's r²SCAN+rVV10 gave the saddles' heights over their two ends within 0.008 eV of this program's on average (1.0% of their mean size), and 0.04 eV at worst."], "search": "The learned potential PET-MAD relaxed 112 starts, and then 64 changes to the lowest. Another learned potential relaxed the lowest again, with more starts. DFT relaxed 5 of the proposed structures.", "reaction": "ZnCl2(g) → ZnCl2*", "its_energy_eV": {"covered": {"rev-vdW-DF2": -2.89, "r²SCAN+rVV10": -3.4, "optB88-vdW": -2.95, "RPBE": -1.74, "range": "1.66 eV, 60% of their mean size (0.51 eV without RPBE)", "signs": "agree"}}, "in_rev-vdW-DF2": {"bonded": "Zn to 3 Rh; Cl to 1 Zn (×2)", "bonds_to_the_slab_Å": {"Zn1–Rh(s)": [2.57, 2.65, 2.69], "Cl2–Zn(l)": [2.25], "Cl3–Zn(l)": [2.31]}, "own_bonds_Å": {"Zn1–Cl2": 2.52, "Zn1–Cl3": 2.44}, "bader_charge_e": -0.51, "bader_charges_e": {"Zn1": 0.63, "Cl2": -0.57, "Cl3": -0.57}, "work_function_eV": {"the_layer_alone": 4.59, "with_it": 5.03}, "wavenumbers_cm-1": "28 52 69 76 125 137 186 236 260", "structure_Å": "Zn1 0.00 0.00 2.13; Cl2 0.83 -1.57 3.92; Cl3 -1.31 1.08 3.88; Rh(s) 1.30 0.69 0.03; Rh(s) -0.05 -1.64 0.00; Rh(s) -1.37 0.68 -0.03; Zn(l) 1.43 -2.63 2.03; Zn(l) -2.70 1.45 2.07"}, "notes": ["So that value says nothing of the layer's effect, and isn't given."], "doubts": ["Some of these results are doubtful; see the notes after them."], "notes_on_the_results": {"doubts": ["ZnCl2* moves an atom of the slab or the layer by 1.26 Å, so it doesn't simply lie on the face as that was cut.", "In rev-vdW-DF2 2 of 5 starts of ZnCl2* didn't stay as they were. The lowest of those became ZnCl* + Cl*, 0.06 eV above the given state, which may be short-lived."]}, "run_times": ["a search for a fragment's layers with the learned potential PET-MAD (84 atoms): 1,088 s on 16 vCPUs (AMD EPYC).", "anneals by molecular dynamics, and relaxations with a learned potential, and not DFT (76 atoms): 107 s on one shared H100.", "relaxations with a learned potential, and not DFT, 2 runs (76 to 79 atoms): 2 to 22 s each on one shared H100.", "rev-vdW-DF2 relaxation of a slab in our DFT code, 10 runs (76 to 79 atoms): 39 to 295 s each on 16 vCPUs (AMD EPYC, Intel Xeon).", "rev-vdW-DF2 single point on a slab in our DFT code, with a search for lower electronic states, 3 runs (76 to 79 atoms): 20 to 309 s each on 16 vCPUs (AMD EPYC, Intel Xeon).", "a search for a fragment's poses with the learned potential PET-MAD (79 atoms): 557 s on 16 vCPUs (Intel Xeon).", "r²SCAN+rVV10 single point on a slab in our DFT code, with a search for lower electronic states, 2 runs (76 to 79 atoms): 129 to 451 s each on 16 vCPUs (AMD EPYC, Intel Xeon).", "optB88-vdW single point on a slab in our DFT code, with a search for lower electronic states, 2 runs (76 to 79 atoms): 63 to 102 s each on 16 vCPUs (AMD EPYC, Intel Xeon).", "RPBE single point on a slab in our DFT code, with a search for lower electronic states, 2 runs (76 to 79 atoms): 34 to 97 s each on 16 vCPUs (AMD EPYC, Intel Xeon).", "rev-vdW-DF2 force constants of an adsorbate by finite differences in our DFT code (79 atoms): 900 s on 16 vCPUs (Intel Xeon)."]}